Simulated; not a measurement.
{"formula": "Rb2Cm3O6", "space_group": "C2/m", "property": "magnetic ground state among collinear orders", "method": {"name": "r²SCAN", "program": "dft", "known_error": "On compounds of Ce, Yb and the actinides in our tests, it told rightly whether a magnet has a net moment or is an antiferromagnet in 29 of 41, and gave moments to 30 of 43 that have no magnetic order."}, "notes": ["The moments are spins alone, and a site's is that within a sphere whose radius is about 0.4 of its atom's shortest bond.", "A label such as Cm1 counts that element's sites, in the structure's order.", "The values with spin–orbit coupling rest on a further run, with no atom moved and the spins started along c. All the others leave it out.", "The polarisation is averaged over about 0.1 eV.", "Nearly all the compounds of Cm from which the hull is built are copies of like elements' compounds, so a missing competing phase is likelier than usual.", "A partly filled 5f shell has several states in r²SCAN, and a calculation can end in one that is up to 0.1 eV per atom above the lowest, with another gap and another ranking of the magnetic orders.", "The moments on curium are the spins alone, without the orbital moment, which opposes the spin and is usually as large or larger. The real moments on curium, and their order, may be quite different, or they may vanish.", "r²SCAN can choose the wrong magnetic order in a metal."], "caution": "Some of these results are doubtful; see the notes after them.", "structure": {"cell": {"a": 6.159, "b": 10.663, "c": 6.935, "beta": 107.1}, "sites": [["Rb", "4g", 0, 0.1672, 0], ["Cm", "2c", 0, 0, 0.5], ["Cm", "4h", 0, 0.3349, 0.5], ["O", "4i", 0.2699, 0, 0.3307], ["O", "8j", 0.2189, 0.1703, 0.669]], "relaxed_in": "r²SCAN", "starting_structure": "a guess, made by putting other elements into another crystal's structure, with its cell estimated from like compounds, by learned potentials and a fit to DFT's volumes"}, "values": {"magnetic_order": "ferromagnetic", "kind_of_order_is_decided_in_this_method": false, "net_moment_μB_per_formula_unit": 20.0, "magnetisation_T": 1.07, "site_moments_μB": {"Cm1": 6.15, "Cm2": 6.17, "O1": -0.05, "O2": -0.05}, "spin_polarisation_at_fermi_level_percent": 100, "whole_band_gap_of_the_insulating_spin_eV": 4.54, "with_spin_orbit": {"sizes_of_spin_moments_μB": {"Cm": 5.95}, "net_spin_moment_μB_per_formula_unit": 19.47}, "without_it_on_the_same_k_points": {"sizes_of_spin_moments_μB": {"Cm": 6.16}, "net_spin_moment_μB_per_formula_unit": 20.0}, "list_of_orders": [{"order": "parallel spins", "energy_meV_per_magnetic_atom": 0}, {"order": "spins opposed in none of the Cm2–Cm2 pairs at 3.52 Å, none of the Cm1–Cm2 pairs at 3.55 Å, none at 3.57 Å and all of the Cm1–Cm1 pairs at 6.93 Å", "energy_meV_per_magnetic_atom": 1.4}, {"order": "spins opposed in none of the Cm2–Cm2 pairs at 3.52 Å, none of the Cm1–Cm2 pairs at 3.55 Å, all at 3.57 Å and all of the Cm1–Cm1 pairs at 6.93 Å", "energy_meV_per_magnetic_atom": 5.0}, {"order": "spins opposed in all of the Cm2–Cm2 pairs at 3.52 Å, half of the Cm1–Cm2 pairs at 3.55 Å, none at 3.57 Å and none of the Cm1–Cm1 pairs at 6.93 Å", "energy_meV_per_magnetic_atom": 6.5}]}, "ground_state": {"method": "r²SCAN", "program": "dft", "energy_above_hull_meV_per_atom": 42}, "notes_on_the_results": {"notes": ["By their coarse meshes of k-points, the list's energies can be several meV off.", "The magnetic order is undecided, since the lowest states are too close to rank with confidence. One of them has opposed spins and no net moment, and the values are for another.", "This is the lowest state found from 14 collinear starts. The list's distances and energies, per Cm, are from rougher runs with fewer k-points, on the structure relaxed from parallel spins. The list leaves out further states, from +5.6 up.", "It is a half-metal, with its gap in the minority spin. r²SCAN puts the filled 5f levels of curium too high and the empty ones too low, which can close a gap, and then makes its magnetic order and spin polarisation unreliable. Such salts are usually insulators, so the real crystal may well have a gap."]}}